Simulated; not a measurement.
{"formula": "Ca2Si", "space_group": "Pnma", "property": "dielectric response", "method": {"name": "r²SCAN perturbation theory, at 0 K", "program": "dft", "known_error": "In our tests against measurements, in r²SCAN, electronic permittivities of main-group and closed-shell compounds were typically 4% too high (65 crystals), and static ones from 20 to 40 were 16% off (20, mostly measured at room temperature)."}, "notes": ["In our tests on crystals that have gaps under 1.5 eV and no Pb or Bi, the electronic permittivity was up to 40% off.", "The indices and the reflectance, at normal incidence, hold well below the gap and above the vibrations, and the polarisability is by Clausius and Mossotti's relation. A single permittivity is a mean over directions, and the single index and the reflectance follow from the mean electronic permittivity. The principal indices are listed lowest first, and the birefringence is their spread.", "Tensors have x along a and y in the plane of a and b, and a Born tensor is that of the atom at its site's listed position, with a row for each direction of the field. An element's sites are numbered in the structure's order.", "The listed frequencies are harmonic, at Γ and transverse, with each degenerate set given once. Stability away from Γ wasn't calculated."], "caution": "Some of these results are doubtful; see the notes after them.", "structure": {"cell": {"a": 7.619, "b": 4.815, "c": 9.007}, "sites": [["Ca", "4c", 0.0194, 0.25, 0.1776], ["Ca", "4c", 0.1537, 0.25, 0.5751], ["Si", "4c", 0.2534, 0.25, 0.8958]], "relaxed_in": "r²SCAN", "starting_structure": "a calculated one from the Materials Project"}, "values": {"static_permittivity": 24.8, "electronic_permittivity": 12.6, "ionic_permittivity": 12.2, "refractive_index": 3.55, "principal_refractive_indices": [3.482, 3.527, 3.641], "birefringence": 0.159, "reflectance_below_the_gap": 0.314, "electronic_polarisability_Å3_per_formula_unit": 15.7, "static_permittivity_tensor": [[27.0, 0, 0], [0, 24.2, 0], [0, 0, 23.2]], "electronic_permittivity_tensor": [[13.3, 0, 0], [0, 12.1, 0], [0, 0, 12.4]], "born_charges_e": [{"site": "Ca1", "mean": 2.14, "tensor": [[1.95, 0, -0.02], [0, 2.32, 0], [0.02, 0, 2.15]]}, {"site": "Ca2", "mean": 1.75, "tensor": [[1.91, 0, -0.15], [0, 1.58, 0], [-0.09, 0, 1.74]]}, {"site": "Si", "mean": -3.89, "tensor": [[-3.86, 0, 0.08], [0, -3.9, 0], [-0.16, 0, -3.89]]}], "infrared_active_frequencies_cm-1": [94, 105, 157, 157, 174, 192, 199, 205, 215, 239, 253, 266], "permittivity_that_each_adds": [0.73, 0.77, 2.54, 0.76, 0.94, 2.74, 0.54, 0.24, 0.0, 1.47, 1.4, 0.06], "other_optical_frequencies_cm-1": [94, 107, 107, 117, 129, 131, 139, 147, 152, 161, 168, 178, 193, 205, 213, 224, 238, 243, 246, 256, 270], "highest_polar_longitudinal_frequency_cm-1": 303}, "measured": ["Measured on Ca2Si (Pnma): refractive index 3.53 (film, transmission and reflection spectra)."], "ground_state": {"method": "r²SCAN", "program": "dft", "energy_above_hull_meV_per_atom": 0, "magnetic_order": "none"}, "notes_on_the_results": {"notes": ["The k-mesh may be coarse for the vibrations. It wasn't refined further, since a small error in their forces would change the static permittivity by under 4%.", "The least direct gap is only 0.54 eV in r²SCAN, whose gaps are usually too narrow, so the electronic permittivity and the figures that follow from it may be too large. In our tests r²SCAN's ε∞ was 7% above measurement in GaAs, but 29% in Cu₂O, whose band edge has d states.", "Of the 12.2 that the ions add to the mean permittivity, 2.74 comes from the vibration at 192 cm⁻¹ (kinetic energy 57% Si and 43% Ca), 2.54 from that at 157 cm⁻¹ (75% Ca and 25% Si) and 1.47 from that at 239 cm⁻¹ (51% Ca and 49% Si). The lowest vibration that adds 0.1 or more is at 94 cm⁻¹ (84% Ca and 16% Si), and adds 0.73. The polar vibrations' mean frequency, weighted by what each adds and taken over inverse squares, is 163 cm⁻¹.", "The lowest optical vibration's kinetic energy is 70% Ca and 30% Si, and the highest one's 75% Si and 25% Ca.", "The structure's symmetry forbids piezoelectricity.", "The remaining notes are on the crystal's structure and ground state.", "At its size, the gap in r²SCAN is typically 20 to 40% too narrow, by our tests, and can be under half the real one."]}, "run_times": {"this_property": ["r²SCAN DFPT Γ-point phonons, permittivity and Born charges with their ground state (12 atoms, 120 k-points, further k-points of its own for the field's response): 94 s on 16 vCPUs (AMD EPYC)."]}}